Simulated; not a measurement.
{"property": "adsorption energy", "adsorbate": "N2H4", "adsorbate_name": "hydrazine", "adsorbate_formula": "H4N2", "surface": "TiN(111), with a full layer of NH in the places of the next N", "series": ["Adsorption of N2H4 on NHx-ended nitrides, changing the nitride", "Adsorption of N2H4 on TiN(111), changing how the surface is ended"], "definition": "The energy of the slab with one adsorbate, less those of the relaxed clean slab and the free adsorbate, so that a negative one means binding. It has no zero-point, thermal or spin–orbit term.", "method": "Plane-wave PAW DFT, with a dipole correction and Gaussian smearing of 0.2 eV, extrapolated to none. r²SCAN+rVV10 relaxed the slabs at a cutoff of 570 eV with a shifted 2×2 mesh, and their energies are single points with a shifted 3×3 mesh. rev-vdW-DF2 and vdW-DF2 each relaxed the lowest structure and its references again, with no search of its own (so a looser form may be lower in it) and with the slab scaled to its own lattice, at 510 eV (570 for vdW-DF2). The free adsorbate is in a box, at Γ with 0.01 eV of smearing. The DFT code's cutoffs are the middle of a smooth edge, and its single points have its search for lower electronic states. The slab's runs have no spin.", "slab": "The slab was cut from the bulk crystal, with 7 atomic layers, of which 4 are Ti. The lowest 3 are held at the bulk's places. A held layer of O covers its back. Its cell has 48 Ti, 48 N, 12 H and 12 O, and one adsorbate on one side, which is 1.08 per nm².", "search": "The learned potential PET-MAD with D3 and another learned potential proposed poses from 208 starts and 48 further moves. DFT took a few steps in 10 trials, and went on to relax 4. The search was for the whole molecule, and didn't look for its reactions, whose products may lie much lower. Starts were put in contact, so a barrier may lie between the gas and a structure here.", "known_errors": "This sort of face wasn't checked against measurements. On others r²SCAN+rVV10 mostly bound small adsorbates too strongly, with mean errors of 23% for atoms, radicals and CO on bare metals, 31% for other molecules there and 41% on bare conducting compounds. Against the RPA on its own structures, on Cu, Ru, Mo and TiN, r²SCAN+rVV10 bound molecules more strongly by 0.42 eV on average (44%, in 38 cases), and atoms and radicals by 0.45 eV (12%, in 17). rev-vdW-DF2 did so by 21% and 13%. In 70 random cases, two searches that were at least as thorough as this one differed by over 0.05 eV in five (by up to 1.2 eV, or about 50%), and in a sixth only one of them found a minimum with the molecule whole. So a lower structure is missed in a few per cent or more. In 25 cases, 1.3 to 2 times the area moved the energy by 0.02 eV on average (1%), and 0.19 at most. On ten metallic faces two more held layers moved CO's and O's energies by 0.06 eV on average (2%), and by 0.13 at most.", "notes": ["The full, ordered layer is an idealised ending."], "adsorption_energy_eV": {"r²SCAN+rVV10": -0.38, "rev-vdW-DF2": -0.33, "vdW-DF2": -0.3}, "agreement": "The 3 functionals agree on the sign. They span 0.08 eV, or 21% of r²SCAN+rVV10's value.", "in_r²SCAN+rVV10": {"geometry": {"about": "A bond here is a distance within 0.4 Å of the sum of two covalent radii, or 0.3 Å with H.", "binding": "No atom of it is within bonding distance of the surface. It accepts 1 hydrogen bond.", "hydrogen_bonds_ang": [{"surface N–H···N": 2.14}], "height_of_its_lowest_N_over_the_outermost_N_ang": 2.77, "its_most_changed_bonds_free_and_adsorbed_ang": {"N–H": [[1.011, 1.018], [1.015, 1.017], [1.011, 1.012], [1.015, 1.016]], "N–N": [[1.434, 1.435]]}, "largest_move_in_the_slab_but_for_H_ang": {"Ti": 0.02}, "shortest_distance_to_its_periodic_images_ang": 8.19}, "parts_of_the_energy_eV": {"straining_the_slab": 0.05, "straining_the_adsorbate": 0.0, "joining_the_two_in_those_shapes": -0.43}, "rVV10's_term_within_the_whole_eV": -0.17, "bader_charges_e": {"net_on_the_adsorbate's_atoms": 0.0, "at_its_closest_bonds_before_and_after": {"surface H (which had bonds to 1 N)": [0.35, 0.41], "adsorbate N (which had bonds to 2 H and 1 N)": [-0.69, -0.7]}}, "dipole_of_the_free_adsorbate_debye": 1.91, "work_function_clean_and_covered_eV": [2.49, 2.21], "d_band_centre_of_the_clean_site_from_the_fermi_level_eV": {"Ti": 1.08}, "vibrations": {"about": "Harmonic and unscaled. The slab is fixed. Modes against the surface are rough, and those under 100 cm⁻¹ aren't listed.", "free_per_cm": [3555, 3549, 3451, 3439, 1686, 1671, 1332, 1302, 1119, 990, 799, 427], "adsorbed_per_cm": [3545, 3490, 3429, 3399, 1684, 1662, 1350, 1299, 1119, 1025, 826, 490, 225, 165, 108], "change_of_zero_point_energy_on_adsorption_eV": 0.04}, "other_relaxed_structures": [{"binding": "No atom of it is within bonding distance of the surface, and it has no ordinary hydrogen bond.", "energy_from_the_same_zero_eV": -0.35}], "structure": {"about": "In Å, from the slab's nearest atom, with z along the outward normal.", "cell_ang": [[10.347, 0.0, 0.0], [-5.174, 8.961, 0.0], [0.0, 0.0, 27.0]], "adsorbate": ["N 1.76 0.11 1.77", "N 0.39 -0.17 2.10", "H 2.39 -0.53 2.24", "H 1.86 -0.04 0.77", "H 0.16 0.34 2.94", "H 0.24 -1.16 2.28"], "nearest_atoms_of_the_slab": ["H 0.00 0.00 0.00", "H 2.79 1.58 0.01", "H 2.86 -1.68 0.01", "N 0.20 -0.03 -1.00", "N 2.79 -1.53 -0.99", "N 2.80 1.47 -1.00", "H 0.18 -3.05 0.02", "Ti 1.06 -1.51 -2.05", "Ti 1.07 1.46 -2.06", "Ti 3.65 -0.02 -2.05", "H 0.21 2.91 0.02", "H -2.37 -1.51 0.02", "H 5.39 -0.03 0.02", "N 0.20 -3.02 -0.99", "H -2.36 1.43 0.02", "N 0.21 2.95 -0.99"]}}, "as_the_other_functionals_relaxed_it": {"rev-vdW-DF2": {"lattice_longer_by_percent": 0.1, "distance_from_its_H_to_H_ang": 2.03}, "vdW-DF2": {"lattice_longer_by_percent": 2.5, "distance_from_its_H_to_H_ang": 2.1}}, "orbital_levels_from_the_vacuum_eV": {"about": "An empty level within 1.2 eV of the vacuum is left out.", "r²SCAN+rVV10": {"free_adsorbate": {"highest_filled": -6.03}}}, "runs_below": "They are those on the slab with its adsorbate, and any that ran out of memory. The references' had like inputs, and are left out with their warnings. The first steps were stopped after six on purpose, which the DFT code can call a failure.", "run_times": ["relaxations with a learned potential, and not DFT (126 atoms): 12 s on one shared H100.", "search for poses with the learned potential PET-MAD-S 1.6.0 and D3 (126 atoms): 1,629 s on 16 vCPUs (AMD EPYC).", "r²SCAN+rVV10 first steps from several poses in the DFT code, 3 runs (126 atoms): 461 to 948 s each on 8 vCPUs (AMD EPYC).", "r²SCAN+rVV10 relaxation, 3 runs (126 atoms): 137 to 900 s each on 8 vCPUs (AMD EPYC).", "r²SCAN+rVV10 forces at displaced structures, for vibrations, in the DFT code (126 atoms): 2,380 s on 8 vCPUs (AMD EPYC).", "r²SCAN+rVV10 single point, 2 runs (126 atoms): 435 to 590 s each on 8 vCPUs (AMD EPYC).", "rev-vdW-DF2 relaxation (126 atoms): 356 s on 8 vCPUs (AMD EPYC).", "rev-vdW-DF2 single point (126 atoms): 126 s on 8 vCPUs (AMD EPYC).", "vdW-DF2 relaxation (126 atoms): 789 s on 8 vCPUs (AMD EPYC).", "vdW-DF2 single point (126 atoms): 154 s on 8 vCPUs (AMD EPYC)."]}